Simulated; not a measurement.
{"formula": "Fe3OF5", "space_group": "Cmmm", "property": "altermagnetism and spin splitting", "method": {"name": "r²SCAN+U (U = 2.5 eV on Fe)", "program": "dft", "known_error": "Its classing of a given order agreed with a second analysis for all 137 antiferromagnets in our tests, so it is as sure as the calculated order and structure."}, "notes": ["These values belong to the calculated collinear order, which may well not be the real one, and another order would have others.", "The remaining notes are on the crystal's structure and ground state.", "In our tests on five chlorides and bromides, the gap in r²SCAN with a U was up to 1.5 eV too narrow. We have tested no fluoride, whose gap may be several eV too narrow.", "r²SCAN+U can choose the wrong magnetic order, or give one to a crystal that really has none."], "caution": "The crystal's structure or ground state is in some doubt; see the notes after the results.", "structure": {"cell": {"a": 6.766, "b": 19.919, "c": 3.153}, "sites": [["Fe", "2a", 0, 0, 0], ["Fe", "2c", 0.5, 0, 0.5], ["Fe", "4i", 0, 0.3292, 0], ["Fe", "4j", 0, 0.152, 0.5], ["O", "4i", 0, 0.1006, 0], ["F", "4h", 0.2093, 0, 0.5], ["F", "4i", 0, 0.229, 0], ["F", "4i", 0, 0.4288, 0], ["F", "8q", 0.2094, 0.3292, 0.5]], "relaxed_in": "r²SCAN+U (U = 2.5 eV on Fe)", "starting_structure": "a calculated one from the Alexandria database"}, "values": {"is_altermagnet": false, "largest_spin_moment_within_a_sphere_μB": 3.86}, "ground_state": {"method": "r²SCAN+U", "program": "dft", "energy_above_hull_meV_per_atom": 26, "magnetic_order": "antiferromagnetic"}, "notes_on_the_results": {"notes": ["In the calculated order, spins are opposed in all of the Fe1–Fe1 pairs at 3.15 Å and in all of the Fe2–Fe2 pairs at 3.15 Å. An element's sites are numbered as they come in the structure. The real crystal's pattern can be another.", "It isn't an altermagnet, since a translation takes one spin's atoms to the other's, which makes the two spins' bands the same at every k-point. None of the orders that were searched is one.", "The remaining notes are on the crystal's structure and ground state.", "Another structure of this formula, one from the Materials Project in space group C2/m, lies 12 meV per atom below the crystal.", "In rougher runs, whose k-points may differ, another magnetic order lies only 1.9 meV per Fe above the one that is given, and has a gap in r²SCAN+U that is about 0.5 eV narrower.", "In its magnetic order, a distortion shifts atoms by up to 0.04 Å, which is averaged out in the structure that is given."]}}